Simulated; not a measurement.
{"formula": "BaMg2Bi2", "space_group": "P-3m1", "property": "point defect", "of": {"defect": "Bi vacancy"}, "method": {"name": "DD-RSH-CAM supercell at one k-point, with the atoms held where r²SCAN+rVV10 left them after a search in PBEsol, and corrected for its size", "program": "VASP 6.6.1, with our DFT code for the band gap and the permittivities, and pydefect 0.10.1 for the correction", "known_error": "Seven anion vacancies' levels were 0.2 eV from measured ones on average."}, "notes": ["Charges from +3 to +1 were calculated, in a supercell of 50 atoms whose images lie 11.8 Å apart. There, at one mean-value k-point, away from Γ, VASP relaxed seven defect structures with PBEsol, and then, with r²SCAN+rVV10, the best at each charge that the defect held. A relaxation stops, often at its first step in the second functional, once it is predicted to gain under 4 meV more in the first or 8 meV in the second, and that gain is counted. One that runs out of steps may have up to 50 meV left. The size correction (after Kumagai and Oba) uses a static permittivity of 15.5 to 17.2 by axis.", "A shallow level's depth isn't the hybrid's own, since the model takes its mass and permittivity from the study in r²SCAN.", "The remaining notes are on the crystal's structure and ground state.", "The ground state's two gaps alone don't show whether spin–orbit coupling has inverted the bands.", "Without spin–orbit coupling, the gap in r²SCAN+rVV10 of a compound of Pb, Bi or Po can be far wider than the real one, as it is in PbTe and Bi₂Te₃.", "With spin–orbit coupling a gap in r²SCAN+rVV10 is usually too narrow, unless the bands are inverted, so it needn't be nearer the real one than the gap without."], "caution": "Some of these results are doubtful; see the notes after them.", "values": {"host_band_gap_eV": 1.23, "stable_charges": [2, 1, 0], "further_charges_may_be_stable": true, "transition_levels": [{"charges": "+2/+1", "above_valence_band_eV": 0.07, "below_conduction_band_eV": 1.17}, {"charges": "+1/0", "above_valence_band_eV": 1.23, "below_conduction_band_eV": 0.0, "kind": "shallow donor"}]}, "structure": {"cell": {"a": 4.864, "c": 8.247}, "sites": [["Ba", "1a", 0, 0, 0], ["Mg", "2d", "1/3", "2/3", 0.3778], ["Bi", "2d", "1/3", "2/3", 0.7357]], "relaxed_in": "r²SCAN+rVV10", "starting_structure": "a measured one from the Crystallography Open Database"}, "ground_state": {"method": "r²SCAN+rVV10", "program": "our DFT code", "energy_above_hull_meV_per_atom": 0, "magnetic_order": "none"}, "notes_on_the_results": {"notes": ["VASP then ran DD-RSH-CAM on three of the defect's structures and on the perfect cell, with the atoms held. Those are the states that were stable in r²SCAN or might become so, and the hybrid hasn't tested any other charge. The valence-band top is the perfect cell's highest level, moved by r²SCAN's step from its k-point to the true top, and the gap of 1.2 eV is DD-RSH-CAM's by our DFT code. These values leave out spin–orbit coupling, which narrows the ground state's gap by 0.59 eV. DD-RSH-CAM's share of exact exchange falls from 100% at short range to 10% at long range, which is the inverse of the crystal's electronic permittivity, and is half way between at 0.4 Å.", "As the Fermi level rises through the gap, the defect's charge goes from +2 to +1, then 0. (+2/+1) lies 0.07 eV above the valence-band top and 1.17 eV below the conduction-band bottom. (+1/0) is shallow: no supercell had that charge, and a hydrogen-like model with a calculated band mass of 0.1 free-electron masses binds it by under 0.01 eV. No negative state was found to be stable in the gap.", "Counting from the valence-band top, the study from r²SCAN+rVV10's energies, in HSE06's gap of 1.1 eV, has (+1/0) shallow, under 0.01 eV from the conduction-band bottom by a hydrogen-like model.", "At a charge of +2, with one unpaired electron and 50% of the atoms' spin on three Bi, two Mg and two Ba, its 4 nearest Mg (at first 2.96 Å away) move by up to 0.3 Å outwards, and its 3 nearest Ba (at first 3.56 Å away) move about 0.1 Å outwards. At a charge of +1, its 4 nearest Mg (at first 2.96 Å away) move about 0.05 Å inwards, and its 3 nearest Ba (at first 3.56 Å away) move about 0.1 Å outwards.", "No run was made at a charge of 0, so a deeper state there isn't ruled out. No run was made at a negative charge, since the search stops where PBEsol shows no level of the defect's own for more electrons, so such a state isn't ruled out. That near the valence-band top, and at so high a charge, (+2/+1) may not lie in the gap at all, given the error of the correction for the cell's size."]}, "run_times": {"this_property": ["Our DFT code, r²SCAN DFPT permittivity and Born charges with their ground state (5 atoms, 196 k-points, 847-point k-mesh for the density and further k-points of its own for the field's response): 58 s on 16 vCPUs (AMD EPYC).", "Our DFT code, RPA@r²SCAN dielectric matrix at one q-point with its ground state (5 atoms, 4 k-points, 705 empty bands, 150 eV screening cutoff): 9 s on 16 vCPUs (AMD EPYC).", "Our DFT code, DD-RSH-CAM single point (5 atoms, 144 k-points): 40 s on 16 vCPUs (AMD EPYC).", "Our DFT code, DD-RSH-CAM's screened stand-in single point with band energies (5 atoms, 144 k-points, bands at 2 k-points): 45 s on 16 vCPUs (AMD EPYC).", "Our DFT code, r²SCAN single point, 2 runs (5 atoms): 4 s (75 k-points) and 6 s (288 k-points) on 4 vCPUs (AMD EPYC).", "Our DFT code, r²SCAN single point with band energies, 4 runs (5 atoms): from 5 s (75 k-points, bands at 12 k-points) to 8 s (75 k-points, bands at 68 k-points) on 4 vCPUs (AMD EPYC), summing to 26 s.", "Our DFT code, HSE06 single point with band energies (5 atoms, 144 k-points, bands at 2 k-points): 38 s on 16 vCPUs (AMD EPYC).", "Our DFT code, r²SCAN DFPT Γ-point phonons, permittivity and Born charges with their ground state (5 atoms, 196 k-points, 847-point k-mesh for the density and further k-points of its own for the field's response): 57 s on 16 vCPUs (AMD EPYC).", "pydefect, finite-size charge corrections, 13 runs: 2 to 3 s each on 4 vCPUs, summing to 29 s.", "Its runs, timed or not, include those on the perfect crystal, and the semilocal search for the defect's structures."]}}